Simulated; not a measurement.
{"formula": "Ag4SO4", "space_group": "I-42m", "property": "orbital make-up of the electronic states", "method": {"name": "r²SCAN, with Löwdin's projections of the states", "program": "our DFT code", "known_error": "In our tests on 61 crystals, our DFT code and VASP agreed within 0.05 eV on a centre and 1 point on a share nine times in ten, but another choice of orbitals often changes a share by 10 to 60% of itself, and typically moves a centre by 0.1 eV, or by 0.3 for an early metal's d and 0.7 for a metal's p."}, "notes": ["Our DFT code projects the states on free atoms' orbitals, made orthogonal by Löwdin's method, and our own script averages over energy, so counts and shares are approximate.", "A shell's centre is the mean energy of the middle 80% of its filled states, over all its element's atoms, and its marks are the means around their 10% and 90% points. Its count includes its share of the bonds, so a formally empty shell has one too.", "What a shell has below the lowest energy that is counted, as in the 2s bands of N, O and F, is left out, so its count can be short.", "Energies are from the Fermi level, and states are counted down to −12 eV. A shell may have gaps between its marks, so its centre is a mean and needn't be a level. Weight in a distant band can pull a mark far out, and the centre too.", "Densities of states are of both spins, and are converged to about 5%, except beside narrow peaks and in dips. Those at the Fermi level are averaged over about 0.1 eV, so beside a steep edge they take in its tail.", "The remaining notes are on the crystal's structure and ground state.", "r²SCAN puts Cu's and Ag's filled d levels too high, so such a compound's gap is typically 0.8 to 1.5 eV too narrow, and can close."], "caution": "Some of these results are doubtful; see the notes after them.", "structure": {"cell": {"a": 8.195, "c": 4.136}, "sites": [["Ag", "8f", 0.334, 0, 0], ["S", "2b", 0, 0, 0.5], ["O", "8i", 0.1064, 0.1064, 0.2992]], "relaxed_in": "r²SCAN", "starting_structure": "a calculated one, made by putting other elements into a structure from the Materials Project or the Crystallography Open Database and relaxing it with the learned potential PET-OMat"}, "values": {"filled_shells": {"Ag 4d": {"electrons_per_atom": 9.9, "centre_eV": -3.92, "lower_mark_eV": -5.3, "upper_mark_eV": -2.7}, "S 3p": {"electrons_per_atom": 1.2, "centre_eV": -8.8, "lower_mark_eV": -9.2, "upper_mark_eV": -5.8}, "O 2p": {"electrons_per_atom": 4.9, "centre_eV": -5.6, "lower_mark_eV": -9.4, "upper_mark_eV": -2.6}}, "states_at_the_fermi_level_per_eV_per_atom": 0.021, "mean_states_per_eV_per_atom_in_ranges_from_the_fermi_level": {"−1.5 to 0 eV": 0.062, "−0.3 to 0 eV": 0.035, "0 to 0.3 eV": 0.044, "0 to 1.5 eV": 0.068}, "shares_at_the_fermi_level_percent": {"Ag 4d": 18, "O 2p": 9, "the rest": 73}, "states_at_the_fermi_level_per_eV_per_atom_of_its_element": {"Ag 4d": 0.008, "S 3p": 0.001, "O 2p": 0.004}}, "ground_state": {"method": "r²SCAN", "program": "our DFT code", "energy_above_hull_meV_per_atom": 78, "magnetic_order": "none"}, "notes_on_the_results": {"notes": ["Within 1.5 eV of the Fermi level the density of states, per eV and atom and averaged over about 0.1 eV, is highest (0.14) at the upper end of that range. Within 1.5 eV of the Fermi level it is lowest (0.009) at −0.05 eV.", "The rest of the states lies in shells that aren't named, such as most elements' outer s, or in no orbital, as between the atoms. At the Fermi level it is so large that the named shells are a poor description. Most metals' empty p shells aren't projected on, so their neighbours' counts and shares take in part of that weight."]}, "run_times": {"this_property": ["Our DFT code, r²SCAN single point with density of states (9 atoms, 10×10×10 k-mesh, 18×18×18 k-mesh for the density of states): 36 s on 16 vCPUs (AMD EPYC)."]}}